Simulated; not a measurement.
{"reaction": "[Fe(H₂O)₆]³⁺ + C₃H₄N₂ ⇌ [Fe(C₃H₄N₂)(H₂O)₅]³⁺ + H₂O", "what": "Binding of C₃H₄N₂, to give Fe(III) with 1 × imidazole, at a net charge of +3", "ligand": {"name": "imidazole", "as_a_neutral_molecule": "C₃H₄N₂", "SMILES_without_its_movable_protons,_and_with_its_donors_numbered": "c1c[n-:1]c[n:2]1"}, "about": "An equilibrium in water at 25 °C and infinite dilution, of the sort that decides what wet etches, cleans and polishes dissolve and keep in solution. A complex here has one central atom, and is given in its lowest form found, with whatever number of bound waters that has. Ions and ligands are crossed to fill series, so many of these species would really precipitate, polymerise or react further, or form too slowly to be seen, and none of that is considered.", "series": ["Binding of C₃H₄N₂, to give M(III) with 1 × imidazole, at a net charge of +3", "Binding of L, with a charge of 0, to give Fe(III) with 1 × L, at a net charge of +3", "Binding of C₃H₄N₂, to give Fe(III) with n × imidazole, at a net charge of +3"], "method": {"solvent": "There are two models of the water, both inside a continuum. The fuller one gives each solute 12 explicit outer waters, beyond any that are bound to its centre. The other has no outer waters. The continuum has no hydrogen bonds, and hydrates small or highly charged ions too weakly, so without outer waters a reaction that neutralises charge is often too favourable by many powers of ten.", "structures": "The learned potential OrbMol-v2, with a cheap continuum and corrections from DFT, searched the number of bound waters, the donors, the protons' places, the shape and the conformation. The lowest forms were then relaxed in B3LYP-D4 by PySCF, in C-PCM water with SMD's radii, with def2-SVP on H to F, def2-TZVP on heavier atoms (less the main groups' f functions), and diffuse functions on N, chalcogens and halogens. They were ranked by their free energy in ωB97M-V, the main method, less 8 kJ/mol for each bound water, which is our estimate of its gain from outer waters. The lowest was given outer waters, as were any close second and any likely form with one or two more bound waters, which may last only among outer ones. The lowest of those was then taken, by that method and the potential's vibrations, or by DFT's own where those were in doubt. It's used in every method. The model with no outer waters uses the form from which that cluster was begun, which needn't be its own lowest. Except under its clusters, a species is described below as it is with no outer waters.", "outer_waters": "The learned potential searched about 250 arrangements of the outer waters on that form, and B3LYP-D4 relaxed the whole of the likeliest cluster in which the solute keeps its protons and ligands. Its vibrations are from one-sided differences of DFT's forces, less the potential's estimate of their anharmonic error. A solute X has the chemical potential of X(H₂O)₁₂, less that of (H₂O)₁₂ at a twelfth of the liquid's concentration. One minimum so stands for the liquid's many arrangements. Bound waters may come off as it relaxes, which leaves more than 12 outer ones, and those further ones are subtracted at water's own chemical potential. The solute's conformation isn't searched again among the waters, so it may keep an inner hydrogen bond that they would really open. A free ligand, or an ion with only water's ligands, usually has the mean of two or three independent searches. Any CCSD(T) value with outer waters is ωB97M-V's, plus what CCSD(T) changes in the reaction without them, in which each proton is for this counted as H₃O⁺ less H₂O. There is none if a species has another form among the waters.", "free_energies": "All methods share the terms for nuclear motion: a rigid rotor with B3LYP-D4's unscaled harmonic vibrations, from differences of its forces, with Grimme's free-rotor entropy for modes under about 100 cm⁻¹. Small imaginary wavenumbers, which waters' nearly free turns often give, count as real. The terms include the spin's multiplicity and the symmetry number, which for a complex and its clusters is that of its donors on the nearest ideal polyhedron, halved if it's chiral and its ligand isn't. A linear complex has the whole molecule's, if that is larger. Other forms, conformers and orbital degeneracy aren't counted. Solutes are at 1 mol/L, and water is the pure liquid.", "stand_ins": "So it searched again, with a closed-shell element standing in for the centre, for the forms of [Fe(C₃H₄N₂)(H₂O)₅]³⁺. DFT relaxed both results with the real element, and the second was taken if it was clearly lower or a new form.", "energies": "Final energies are single points by PySCF, in the def2-TZVPD basis with density fitting, in SMD's continuum of water at 25 °C, with SMD18's radii for Br and I and at least 2 Å for each metal. Elements past Kr have def2's scalar-relativistic core potentials, and there is no other relativity, no spin–orbit coupling and no counterpoise correction. The second continuum is C-PCM, with 1.2 times the van der Waals radii (1.32 Å for H, and at least 2.4 Å for metals) and no surface tensions. The values in a vacuum are on the same structures. There most ions with two or more negative charges don't bind their last electrons, which only the basis holds in. Open shells are unrestricted. Several fillings of the centre's open shell were tried where its levels lie close.", "water": "With outer waters, a water molecule's chemical potential is the step from (H₂O)₁₂ to (H₂O)₁₃, by the means of about 16 searches of each. Without them, it's that of one molecule in the continuum, at 55.34 mol/L.", "properties": "Charges, spins and Wiberg's bond orders are of ωB97M-V's orbitals in SMD, in intrinsic atomic orbitals that are built on the free atoms' Hartree–Fock orbitals. The frontier levels are that calculation's too, where the lowest empty one is often a diffuse state, and the dipole is about the centre of mass.", "tests": "Of 464 species that were searched again with twice the starts, 13 came out over 14 kJ/mol lower with outer waters, which is 2.5 powers of ten in a constant, and 13 as much higher. The largest fall was 25 kJ/mol. Of 925 searches of outer waters on ions that had several, 1 ended over 25 kJ/mol above their middle one, or the lower of two. Such a stray is left out, but wouldn't be noticed in a complex with a ligand, which nearly always has only one. In 189 reactions with no outer waters, ωB97M-V/def2-QZVPPD was 2.9 kJ/mol from the main method on average (4.2% of their free energies' mean size). In 189 reactions with no outer waters, ωB97M-V by Psi4 was 0.9 kJ/mol from the main method on average (1.3% of their free energies' mean size).", "runs": "The runs below include those on rival forms, whose warnings needn't apply to the forms that are used."}, "results": [{"model": "with 12 outer waters", "equation": "[Fe(H₂O)₆]³⁺ + C₃H₄N₂ ⇌ [Fe(C₃H₄N₂)(H₂O)₅]³⁺ + H₂O", "known_error": "Against 553 binding constants that were measured, or follow from measured constants, ωB97M-V's values with 12 outer waters were 2.5 powers of ten off on average (50% of their mean size), with a mean error of +1.8. The other methods' average misses were: PBE0-D3(BJ) 3.3, r²SCAN-D4 2.9, CCSD(T) 2.5 (on 131). Between like-charged cases that differ only in the ion or the ligand, the 2741 changes were off by 67% of their measured mean size, and 92% of the 1754 of a power of ten or more had the right sign. Within one oxidation state, the 2708 changes were off by 67% of their measured mean size, and 92% of the 1736 of a power of ten or more had the right sign. The check of ωB97M-V, whose marks were 2 powers of ten, 50% and 85%, was missed. For the 270 with a ligand that we class, like this one, as binding by one donor, the mean error was +0.3, with a standard deviation of 1.9. For the 19 with this ion, the mean error was +2.4, with a standard deviation of 4.2. For the 24 with this ligand, the mean error was +1.0, with a standard deviation of 1.2. Too few have this case's charges to give an error for those.", "scatter": "Independent searches of one solute's outer waters scatter by about 6 kJ/mol, which here is a standard deviation of about 1.3 in the value.", "log₁₀ K of binding": {"ωB97M-V": 3.4, "PBE0-D3(BJ)": 3.7, "r²SCAN-D4": 3.0}, "agreement": "The 3 methods agree in sign, and span 0.7, or 21% of ωB97M-V's value. They share the structures and the model of the water, whose errors aren't in that spread."}, {"model": "with no outer waters", "equation": "[Fe(H₂O)₆]³⁺ + C₃H₄N₂ ⇌ [Fe(C₃H₄N₂)(H₂O)₅]³⁺ + H₂O", "known_error": "Against 553 binding constants that were measured, or follow from measured constants, ωB97M-V's values with no outer waters were 9.3 powers of ten off on average (185% of their mean size), with a mean error of +9.3. The other methods' average misses were: PBE0-D3(BJ) 10.0, r²SCAN-D4 10.1, LC-ωPBE-D3(BJ) 10.4, CCSD(T) 9.1 (on 188). Between like-charged cases that differ only in the ion or the ligand, the 2741 changes were off by 121% of their measured mean size, and 93% of the 1754 of a power of ten or more had the right sign. Within one oxidation state, the 2708 changes were off by 120% of their measured mean size, and 93% of the 1736 of a power of ten or more had the right sign. The check of ωB97M-V, whose marks were 2 powers of ten, 50% and 85%, was missed. For the 270 with a ligand that we class, like this one, as binding by one donor, the mean error was +6.9, with a standard deviation of 5.1. For the 19 with this ion, the mean error was +18.2, with a standard deviation of 9.7. For the 24 with this ligand, the mean error was +1.2, with a standard deviation of 1.1. Too few have this case's charges to give an error for those.", "log₁₀ K of binding": {"ωB97M-V": 5.6, "PBE0-D3(BJ)": 6.5, "r²SCAN-D4": 5.9, "LC-ωPBE-D3(BJ)": 7.0}, "agreement": "The 4 methods agree in sign, and span 1.4, or 25% of ωB97M-V's value. They share the structures and the model of the water, whose errors aren't in that spread.", "in_another_continuum": {"ωB97M-V in C-PCM": 9.6}}], "free_energy's_parts_kJ_per_mol": {"ωB97M-V energy in a vacuum": -246.1, "ωB97M-V SMD solvation": 197.1, "B3LYP-D4 nuclear motion, with spin and symmetry": 16.8, "total with no outer waters": -32.2, "ωB97M-V change to the model with outer waters": 12.8, "total with 12 outer waters": -19.4}, "species": [{"species": "[Fe(H₂O)₆]³⁺", "spin": "sextet", "spins_tried": ["sextet"], "ωB97M-V_⟨S²⟩": 8.754, "coordination_number": 6, "shape": "octahedral", "bonds_to_the_centre": [{"donor": "H₂O", "B3LYP-D4_lengths_Å": [2.031, 2.032, 2.033, 2.034, 2.035, 2.036], "ωB97M-V_bond_orders": [0.27, 0.26, 0.27, 0.27, 0.27, 0.27]}], "ωB97M-V_charges_e": {"Fe": 2.03, "H₂O, on average": 0.16}, "ωB97M-V_spin_on_the_centre": 4.42, "most_positive_proton": {"on": "O", "ωB97M-V_charge_e": 0.46, "B3LYP-D4_bond_length_Å": 0.974}, "ωB97M-V_levels_eV": {"highest filled": -12.939, "lowest empty": -2.692}, "ωB97M-V_dipole_D": 3.85, "ωB97M-V_SMD_solvation_energy_kJ_per_mol": -1959.8, "B3LYP-D4_zero_point_energy_kJ_per_mol": 389.2, "symmetry_number": 24, "searched": {"relaxations by the learned potential": 264, "constitutions ranked by DFT": 7, "forms that DFT began to relax": 4}, "its_clusters_with_outer_waters": [{"hydrogen_bonds_given_to_the_outer_waters": 12, "hydrogen_bonds_taken_from_them": 2, "ωB97M-V_charge_on_them_e": 1.03, "B3LYP-D4_bonds_to_the_centre_Å": {"H₂O": [2.023, 2.024, 2.038, 2.044, 2.055, 2.057]}, "ωB97M-V_chemical_potential_less_that_with_no_outer_waters_kJ_per_mol": -102.1}, {"hydrogen_bonds_given_to_the_outer_waters": 12, "hydrogen_bonds_taken_from_them": 1, "ωB97M-V_charge_on_them_e": 1.04, "B3LYP-D4_bonds_to_the_centre_Å": {"H₂O": [2.01, 2.022, 2.025, 2.03, 2.066, 2.083]}, "ωB97M-V_chemical_potential_less_that_with_no_outer_waters_kJ_per_mol": -101.3}, {"hydrogen_bonds_given_to_the_outer_waters": 12, "hydrogen_bonds_taken_from_them": 1, "ωB97M-V_charge_on_them_e": 1.06, "B3LYP-D4_bonds_to_the_centre_Å": {"H₂O": [2.021, 2.022, 2.025, 2.046, 2.066, 2.074]}, "ωB97M-V_chemical_potential_less_that_with_no_outer_waters_kJ_per_mol": -102.6}]}, {"species": "C₃H₄N₂", "spin": "singlet", "the_ligands'_movable_protons_are_on": {"ring N": 1}, "most_positive_proton": {"on": "N", "ωB97M-V_charge_e": 0.364, "B3LYP-D4_bond_length_Å": 1.018}, "ωB97M-V_most_negative_donor's_charge_e": -0.49, "ωB97M-V_levels_eV": {"highest filled": -8.855, "lowest empty": 1.302}, "ωB97M-V_dipole_D": 5.42, "ωB97M-V_SMD_solvation_energy_kJ_per_mol": -39.2, "B3LYP-D4_zero_point_energy_kJ_per_mol": 186.9, "symmetry_number": 1, "searched": {"relaxations by the learned potential": 132, "constitutions ranked by DFT": 1, "forms that DFT began to relax": 1}, "its_clusters_with_outer_waters": [{"hydrogen_bonds_given_to_the_outer_waters": 1, "hydrogen_bonds_taken_from_them": 1, "ωB97M-V_charge_on_them_e": -0.06, "ωB97M-V_chemical_potential_less_that_with_no_outer_waters_kJ_per_mol": 12.3}, {"hydrogen_bonds_given_to_the_outer_waters": 1, "hydrogen_bonds_taken_from_them": 2, "ωB97M-V_charge_on_them_e": -0.07, "ωB97M-V_chemical_potential_less_that_with_no_outer_waters_kJ_per_mol": 14.3}, {"hydrogen_bonds_given_to_the_outer_waters": 1, "hydrogen_bonds_taken_from_them": 2, "ωB97M-V_charge_on_them_e": -0.08, "ωB97M-V_chemical_potential_less_that_with_no_outer_waters_kJ_per_mol": 11.4}]}, {"species": "[Fe(C₃H₄N₂)(H₂O)₅]³⁺", "spin": "sextet", "spins_tried": ["sextet"], "ωB97M-V_⟨S²⟩": 8.754, "coordination_number": 6, "shape": "octahedral", "opposite_each_other": ["H₂O and H₂O", "H₂O and H₂O", "H₂O and ring N of C₃H₄N₂"], "bonds_to_the_centre": [{"donor": "ring N of C₃H₄N₂", "B3LYP-D4_lengths_Å": [2.022], "ωB97M-V_bond_orders": [0.36]}, {"donor": "H₂O", "B3LYP-D4_lengths_Å": [2.051, 2.051, 2.051, 2.052, 2.088], "ωB97M-V_bond_orders": [0.25, 0.26, 0.25, 0.25, 0.22]}], "ωB97M-V_charges_e": {"Fe": 1.99, "C₃H₄N₂": 0.25, "H₂O, on average": 0.15}, "ωB97M-V_spin_on_the_centre": 4.4, "the_ligands'_movable_protons_are_on": {"ring N": 1}, "most_positive_proton": {"on": "O", "ωB97M-V_charge_e": 0.457, "B3LYP-D4_bond_length_Å": 0.974}, "ωB97M-V_levels_eV": {"highest filled": -9.725, "lowest empty": -2.534}, "ωB97M-V_dipole_D": 10.14, "ωB97M-V_SMD_solvation_energy_kJ_per_mol": -1771.1, "B3LYP-D4_zero_point_energy_kJ_per_mol": 518.4, "symmetry_number": 4, "searched": {"relaxations by the learned potential": 704, "constitutions ranked by DFT": 27, "forms that DFT began to relax": 15}, "B3LYP-D4_harmonic_wavenumbers_cm⁻¹": "32 57 87 106 115 126 132 153 156 158 166 174 178 190 199 207 214 256 297 319 322 340 353 386 392 424 427 435 620 649 651 658 662 668 670 703 770 884 906 924 962 1070 1099 1133 1201 1272 1340 1458 1524 1566 1571 1573 1575 1578 1585 3284 3297 3302 3580 3709 3710 3711 3715 3725 3789 3791 3792 3793 3804", "B3LYP-D4_atoms_Å": "Fe 0.000 0.000 0.000; C -2.945 -1.866 2.353; C -1.675 -1.402 2.150; N -1.612 -0.847 0.880; C -2.828 -0.975 0.329; N -3.644 -1.583 1.195; H -3.407 -2.364 3.201; H -0.812 -1.423 2.808; H -3.118 -0.641 -0.664; O -0.513 1.865 0.685; O -1.005 0.346 -1.754; O 1.211 -0.282 1.631; O 0.645 -1.800 -0.745; O 1.648 0.873 -0.939; H -1.226 1.263 -1.994; H 1.493 1.509 -1.658; H 1.575 -1.881 -1.021; H -1.030 1.955 1.505; H 1.502 0.494 2.142; H -4.625 -1.802 1.020; H 2.365 1.234 -0.389; H 0.174 2.554 0.700; H -0.689 -0.097 -2.561; H 1.979 -0.875 1.541; H 0.409 -2.624 -0.283", "its_clusters_with_outer_waters": [{"hydrogen_bonds_given_to_the_outer_waters": 10, "hydrogen_bonds_taken_from_them": 1, "ωB97M-V_charge_on_them_e": 0.86, "B3LYP-D4_bonds_to_the_centre_Å": {"ring N of C₃H₄N₂": [2.081], "H₂O": [2.026, 2.032, 2.043, 2.061, 2.065]}, "ωB97M-V_chemical_potential_less_that_with_no_outer_waters_kJ_per_mol": -85.6}], "the_first_cluster's_B3LYP-D4_atoms_Å": "Fe 0.000 0.000 0.000; C -3.030 -2.450 1.739; C -1.892 -1.691 1.809; N -1.609 -1.204 0.544; C -2.558 -1.660 -0.273; N -3.428 -2.412 0.420; H -3.583 -3.000 2.495; H -1.266 -1.458 2.664; H -2.633 -1.463 -1.338; O -1.168 1.656 0.143; O -0.494 -0.193 -1.955; O 0.517 0.216 1.988; O 1.241 -1.645 -0.052; O 1.579 1.178 -0.542; H -0.281 0.524 -2.608; H 2.043 1.015 -1.409; H 1.721 -1.789 -0.933; H -1.921 1.625 0.816; H 0.622 1.141 2.311; H -4.245 -2.875 0.025; H 2.266 1.399 0.145; H -0.718 2.535 0.238; H -0.396 -1.072 -2.431; H 1.376 -0.244 2.207; H 0.849 -2.518 0.219; O -3.074 1.591 1.935; H -2.568 1.797 2.763; H -3.389 0.681 2.050; O 0.055 4.050 0.504; H -0.535 4.819 0.554; H 0.729 4.283 -0.156; O 2.622 0.718 -2.953; H 3.414 1.189 -3.254; H 1.863 1.091 -3.458; O 0.182 1.625 -3.830; H -0.187 1.439 -4.709; H -0.014 2.561 -3.661; O -0.203 -2.495 -3.213; H -0.613 -3.247 -2.704; H -0.559 -2.544 -4.113; O 3.270 1.771 1.438; H 3.989 2.403 1.287; H 2.608 2.236 1.999; O -1.205 -4.488 -1.716; H -0.770 -4.358 -0.842; H -2.153 -4.380 -1.544; O 0.993 2.827 2.753; H 1.330 3.398 3.459; H 0.692 3.419 2.022; O 2.928 -0.917 2.167; H 3.316 -0.052 1.914; H 2.684 -1.334 1.319; O -1.505 2.189 4.068; H -0.656 2.458 3.660; H -1.789 2.954 4.592; O 0.164 -4.011 0.652; H 0.799 -4.705 0.893; H -0.429 -3.929 1.418; O 2.385 -1.994 -2.375; H 1.562 -2.260 -2.843; H 2.548 -1.070 -2.671"}], "run_times": ["a search by a learned potential (OrbMol-v2, with a cheap continuum), with single points by B3LYP-D4 in C-PCM water in PySCF, 4 runs (3 to 28 atoms): 18 to 643 s each on 8 vCPUs (AMD EPYC, Intel Xeon).", "relaxation of the likeliest forms by B3LYP-D4 in C-PCM water, in PySCF (22 atoms): 554 s on 8 vCPUs (AMD EPYC).", "a search by a learned potential (OrbMol-v2, with a cheap continuum), with single points and forces by B3LYP-D4 in C-PCM water in PySCF, 3 runs (22 to 28 atoms): 166 to 1,299 s each on 8 vCPUs (AMD EPYC).", "relaxation of the likeliest forms by B3LYP-D4 in C-PCM water, in PySCF, 2 runs (3 to 9 atoms): 17 to 33 s each on 4 vCPUs (AMD EPYC).", "vibrations by B3LYP-D4 in C-PCM water, in PySCF, 2 runs (3 to 9 atoms): 5 to 77 s each on 4 vCPUs (AMD EPYC).", "def2-TZVPD single points in PySCF, in four functionals in SMD water, and in ωB97M-V also in C-PCM and a vacuum, 9 runs (3 to 28 atoms): 11 to 2,312 s each on 4 vCPUs (AMD EPYC).", "vibrations by B3LYP-D4 in C-PCM water, in PySCF, 2 runs (19 to 25 atoms): 302 to 738 s each on 16 vCPUs (AMD EPYC).", "a search of outer waters by a learned potential (OrbMol-v2, with a cheap continuum), 7 runs (45 to 61 atoms): 758 to 1,110 s each on 32 vCPUs (AMD EPYC, Intel Xeon).", "relaxation with outer waters by B3LYP-D4 in C-PCM water, in PySCF, 6 runs (45 to 55 atoms): 362 to 1,444 s each on 16 vCPUs (AMD EPYC, Intel Xeon).", "vibrations with outer waters by B3LYP-D4 in C-PCM water, in PySCF, 17 runs (45 to 61 atoms): 1,220 to 2,462 s each on 32 vCPUs (AMD EPYC, Intel Xeon).", "def2-TZVPD single points in PySCF, in three functionals in SMD water, 6 runs (45 to 55 atoms): 519 to 1,897 s each on 16 vCPUs (AMD EPYC, Intel Xeon).", "relaxation of the likeliest forms by B3LYP-D4 in C-PCM water, in PySCF, 3 runs (25 to 28 atoms): 179 to 858 s each on 16 vCPUs (AMD EPYC, Intel Xeon).", "a search by a learned potential (OrbMol-v2, with a cheap continuum and a closed-shell stand-in for the centre), with single points and forces by B3LYP-D4 in C-PCM water in PySCF (25 atoms): 548 s on 8 vCPUs (AMD EPYC).", "relaxation with outer waters by B3LYP-D4 in C-PCM water, in PySCF (61 atoms): 2,452 s on 32 vCPUs (AMD EPYC).", "def2-TZVPD single points in PySCF, in three functionals in SMD water (61 atoms): 1,322 s on 32 vCPUs (AMD EPYC)."]}